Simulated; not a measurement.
{"material": "amorphous SiO₂/largely crystalline HfO₂ with an oxide layer of 50% B and 50% Ba, at 10.9×10¹⁴ cations/cm²", "family": "thinner and thicker dipole layers between amorphous silica and largely crystalline hafnia", "design": {"dopant": "B", "codopant": "Ba", "share": 50, "cations": 12}, "added_cations_1e14_per_cm2": {"B": 5.44, "Ba": 5.44}, "method": "Learned potentials made this structure. NEP89 quenched the two films, and PET-MAD relaxed them, and then, with every mass set to 25 u, melted the middle of the stack at 5000 K, held it at 3200 K for 4.5 ps, cooled it to 1400 K in 9 ps and then to 100 K, and relaxed it. r²SCAN at 500 eV (PAW, Γ point, dipole correction) then relaxed it for up to 12 steps, towards 0.12 eV/Å. Atoms tagged 0 stayed where the potentials put them, and those tagged 2 moved as one body. The undoped stacks' and crystalline oxides' values were calculated beforehand in the DFT code, with the same PAW files. A threshold shift is the vacuum step of a blank, which is the same stack with a layer of HfO₂, less this stack's. The blank's layer has as many cations as this one. What HSE06 adds to the blank is taken from a blank with eight. No cell was tested for whether bonds still join the silica to the hafnia.", "check_against_measurements": "At this dose the method failed its check. With La, Al and Y, mean shifts from the blank were 0.37 V off, where predicting no shift gives 0.29, though the three came out in the measured order. From the stack with no layer, which wasn't the check's zero, they were 0.20 V off. The measured values were interpolated or scaled from other doses, and the other elements and quantities are unchecked at this one. No measured shift was compared for B. No measured shift was compared for Ba.", "limits": "There is no silicon channel, gate metal or fixed charge, and the layer was put at the interface by hand. The potentials have no explicit long-range electrostatics. PET-MAD's energies favour large dipoles more than r²SCAN's do, so it probably exaggerates differences between layers. The slab's free faces can set its gap. The melt's height is fixed by an assumed volume for each oxide, which the added thickness mostly repeats.", "note": "This is one small glass. Its step scatters from glass to glass by 0.6 to 1.2 V, depending on the layer, so only the mean of many is a prediction. A state's shares are as the DFT code divides it among the atoms, and another division would give other shares.", "zero_of_the_shifts": "The blank only adds HfO₂ to HfO₂, which should shift nothing, yet its vacuum step lies 0.41 ± 0.05 V from that of the stack with no layer, for an unknown cause. So the zero of these shifts is unsure by about that much, and those from the blank were mostly more negative than the measured ones.", "threshold_shift_of_all_cells_V": {"mean": -1.171, "standard_error": 0.091, "cells": 126, "mean_from_the_stack_with_no_layer": -0.758}, "r2SCAN": {"vacuum_step_hafnia_less_silica_eV": -0.785, "slab_gap_eV": 4.194, "highest_filled_state_shares": {"Si": 0.03, "O": 0.93, "Hf": 0.01, "Ba": 0.01, "B": 0.01}, "lowest_empty_state_shares": {"Si": 0.0, "O": 0.4, "Hf": 0.59, "Ba": 0.0, "B": 0.0}, "threshold_shift_V": -1.186, "largest_force_left_eV_per_angstrom": 0.11, "dopants": {"B": {"effective_coordination_number": 2.95, "oxygen_bond_angstrom": 1.378, "share_of_its_oxygens_on_Si": 0.29, "share_of_its_oxygens_on_Hf": 0.47}, "Ba": {"effective_coordination_number": 6.33, "oxygen_bond_angstrom": 2.768, "share_of_its_oxygens_on_Si": 0.41, "share_of_its_oxygens_on_Hf": 0.48}}, "Si_O_Si_bridges": 44, "oxygens_on_one_Si": 9, "O_O_bonds": 0}, "structure_from_the_learned_potentials": {"cell_angstrom": [10.5, 10.5, 30.0], "elements": "Si O Si O O Si Si O Si O O O O Si O Si O O O O Si O Si O O Si Si Si O O O O Si O O Si O O O Si O O O Si O Si O O O O O O O Si Si O O O O O O O Si Si Si O Si O O Si O O O Hf O O O Hf Hf O Hf O O O O O O O O O O Hf O O O Hf O O O Hf O O O O O Hf O O O Hf O Hf O Hf Hf O Hf O O O O O Hf Hf O Hf Hf O O O Hf O Hf Hf O O Hf O O O Hf O Hf Hf Ba Ba O O Ba O O B B O O O O B O O O B O O B B Ba Ba O O Ba", "tags": "000011000110111111111010000111101010110101001101010011001110000000001100122111212212122122211111112122112221221221221211122211112212211221222111111111111111111111111111111", "positions_angstrom": [[4.75, 7.036, 8.445], [2.42, 5.132, 5.699], [0.911, 1.338, 5.964], [9.968, 1.146, 5.195], [7.412, 0.418, 12.175], [7.352, 5.687, 9.048], [4.015, 5.354, 6.076], [6.361, 6.863, 8.655], [9.177, 10.267, 5.628], [10.175, 8.246, 9.562], [7.804, 5.303, 12.111], [8.077, 5.046, 7.797], [8.743, 6.776, 14.443], [3.722, 0.633, 10.514], [6.579, 4.525, 9.876], [10.287, 8.375, 11.167], [2.916, 4.799, 10.299], [0.717, 7.808, 14.126], [4.399, 0.76, 9.041], [2.254, 8.516, 9.234], [1.642, 4.62, 9.262], [4.184, 5.686, 7.685], [2.947, 8.182, 10.724], [8.884, 2.545, 7.909], [4.571, 6.675, 5.288], [6.017, 2.934, 6.051], [1.333, 4.062, 6.292], [6.493, 1.427, 11.324], [1.332, 8.582, 11.534], [9.71, 6.885, 11.952], [3.118, 6.965, 11.953], [9.097, 10.41, 7.268], [1.658, 4.418, 14.207], [2.568, 8.235, 5.307], [3.62, 9.63, 11.158], [8.727, 3.839, 6.936], [9.266, 9.459, 11.762], [6.849, 1.267, 9.728], [7.56, 3.459, 5.847], [10.156, 6.671, 13.786], [10.188, 4.301, 6.299], [6.83, 2.929, 11.939], [1.618, 2.688, 5.458], [0.97, 7.788, 8.66], [1.084, 6.138, 8.953], [0.665, 1.986, 10.601], [4.386, 8.223, 7.384], [2.236, 1.337, 10.594], [6.209, 0.022, 7.303], [10.089, 1.049, 9.726], [0.701, 8.116, 7.126], [10.209, 9.089, 5.107], [2.783, 4.627, 13.007], [3.462, 5.369, 11.727], [6.171, 10.5, 5.673], [0.667, 1.459, 7.563], [8.466, 6.306, 10.067], [0.116, 1.951, 12.086], [4.227, 7.355, 9.916], [5.818, 1.536, 5.212], [7.659, 10.104, 5.098], [1.819, 3.884, 7.814], [4.148, 8.184, 5.762], [5.887, 1.155, 8.413], [1.2, 8.951, 5.821], [4.926, 4.071, 5.659], [9.696, 1.158, 8.153], [5.078, 9.391, 5.172], [0.681, 3.542, 10.042], [6.502, 4.459, 11.48], [1.77, 10.483, 5.833], [5.759, 2.565, 7.622], [1.562, 7.679, 21.257], [4.243, 2.477, 24.478], [0.243, 9.481, 22.89], [2.922, 6.045, 19.669], [4.7, 2.4, 19.22], [1.077, 0.672, 18.461], [6.909, 7.727, 23.375], [4.253, 7.801, 21.064], [4.246, 5.976, 24.477], [3.1, 0.728, 24.9], [4.313, 5.62, 16.961], [5.542, 7.726, 24.848], [7.39, 9.347, 19.49], [0.245, 5.979, 22.89], [5.494, 9.48, 22.892], [6.719, 4.565, 21.248], [0.29, 4.227, 24.845], [8.019, 2.477, 23.086], [8.022, 5.977, 23.085], [6.225, 5.948, 17.209], [6.78, 7.491, 21.289], [0.4, 5.645, 18.822], [10.226, 2.347, 18.743], [0.639, 5.956, 20.795], [2.636, 7.757, 17.705], [6.332, 0.701, 21.288], [8.35, 4.227, 24.898], [7.976, 6.072, 20.28], [5.491, 2.478, 22.891], [3.101, 7.728, 24.899], [3.19, 10.051, 15.364], [7.874, 2.568, 20.005], [0.24, 2.476, 22.887], [9.495, 2.476, 24.474], [3.099, 4.228, 24.902], [0.081, 6.483, 16.78], [5.541, 4.226, 24.847], [9.498, 9.476, 24.478], [4.244, 4.035, 21.111], [9.494, 5.976, 24.475], [0.293, 0.728, 24.847], [2.878, 3.219, 19.87], [1.658, 4.227, 23.374], [2.771, 9.478, 23.088], [9.671, 2.631, 20.751], [5.494, 5.977, 22.89], [6.094, 6.047, 19.217], [8.473, 2.439, 17.128], [6.332, 1.759, 16.312], [8.352, 0.729, 24.902], [4.245, 9.478, 24.476], [6.908, 0.727, 23.376], [6.816, 4.079, 16.557], [2.77, 8.224, 19.664], [5.768, 9.296, 20.744], [1.897, 1.511, 20.092], [2.768, 2.478, 23.089], [2.772, 5.976, 23.088], [4.881, 5.914, 20.875], [5.541, 0.729, 24.849], [1.658, 0.727, 23.373], [2.182, 5.797, 17.539], [4.284, 9.616, 19.44], [8.02, 9.478, 23.094], [1.66, 7.727, 23.374], [9.575, 0.636, 21.006], [8.351, 7.724, 24.901], [0.292, 7.729, 24.846], [6.907, 4.227, 23.374], [0.984, 10.457, 16.364], [9.309, 9.491, 20.037], [5.975, 2.625, 20.692], [9.168, 2.855, 13.946], [3.413, 7.508, 14.81], [9.381, 4.727, 20.844], [2.878, 0.716, 17.434], [9.19, 8.673, 15.998], [5.072, 5.041, 11.948], [2.369, 3.814, 18.076], [8.624, 6.139, 11.387], [9.94, 6.077, 17.888], [2.223, 5.257, 15.486], [0.253, 5.132, 13.676], [8.586, 6.118, 18.223], [0.84, 9.399, 19.288], [9.176, 1.704, 18.032], [1.444, 4.124, 21.196], [9.084, 0.098, 13.857], [1.41, 2.89, 14.565], [8.605, 10.331, 12.641], [4.871, 1.307, 11.505], [9.461, 7.454, 20.538], [7.148, 2.744, 16.694], [2.363, 0.018, 16.33], [3.991, 2.994, 16.27], [5.47, 10.028, 17.241], [9.327, 0.322, 18.14], [6.314, 7.691, 16.401], [1.299, 0.101, 13.473]]}, "structure_after_r2SCAN": {"cell_angstrom": [10.5, 10.5, 30.0], "elements": "Si O Si O O Si Si O Si O O O O Si O Si O O O O Si O Si O O Si Si Si O O O O Si O O Si O O O Si O O O Si O Si O O O O O O O Si Si O O O O O O O Si Si Si O Si O O Si O O O Hf O O O Hf Hf O Hf O O O O O O O O O O Hf O O O Hf O O O Hf O O O O O Hf O O O Hf O Hf O Hf Hf O Hf O O O O O Hf Hf O Hf Hf O O O Hf O Hf Hf O O Hf O O O Hf O Hf Hf Ba Ba O O Ba O O B B O O O O B O O O B O O B B Ba Ba O O Ba", "tags": "000011000110111111111010000111101010110101001101010011001110000000001100122111212212122122211111112122112221221221221211122211112212211221222111111111111111111111111111111", "positions_angstrom": [[4.75, 7.036, 8.445], [2.42, 5.132, 5.699], [0.911, 1.338, 5.964], [9.968, 1.146, 5.195], [7.376, 0.383, 12.133], [7.341, 5.678, 9.042], [4.015, 5.354, 6.076], [6.361, 6.863, 8.655], [9.177, 10.267, 5.628], [10.17, 8.254, 9.546], [7.775, 5.316, 12.087], [8.077, 5.046, 7.797], [8.642, 6.775, 14.361], [3.707, 0.634, 10.506], [6.556, 4.524, 9.867], [10.27, 8.37, 11.154], [2.941, 4.794, 10.247], [0.6, 7.86, 14.074], [4.399, 0.758, 9.036], [2.258, 8.515, 9.216], [1.638, 4.62, 9.257], [4.184, 5.686, 7.685], [2.934, 8.175, 10.719], [8.884, 2.545, 7.909], [4.571, 6.675, 5.288], [6.017, 2.934, 6.051], [1.333, 4.062, 6.292], [6.477, 1.424, 11.313], [1.326, 8.546, 11.501], [9.667, 6.903, 11.919], [3.109, 6.941, 11.929], [9.097, 10.41, 7.268], [1.594, 4.451, 14.11], [2.568, 8.235, 5.307], [3.601, 9.63, 11.146], [8.727, 3.839, 6.936], [9.28, 9.475, 11.756], [6.847, 1.284, 9.719], [7.56, 3.459, 5.847], [10.079, 6.686, 13.758], [10.188, 4.301, 6.299], [6.82, 2.923, 11.928], [1.618, 2.688, 5.458], [0.97, 7.788, 8.66], [1.08, 6.139, 8.954], [0.653, 1.995, 10.604], [4.386, 8.223, 7.384], [2.225, 1.343, 10.584], [6.209, 0.022, 7.303], [10.088, 1.051, 9.721], [0.701, 8.116, 7.126], [10.209, 9.089, 5.107], [2.721, 4.563, 12.906], [3.448, 5.349, 11.693], [6.171, 10.5, 5.673], [0.667, 1.459, 7.563], [8.46, 6.298, 10.042], [0.087, 1.958, 12.077], [4.226, 7.363, 9.91], [5.818, 1.536, 5.212], [7.659, 10.104, 5.098], [1.819, 3.884, 7.814], [4.148, 8.184, 5.762], [5.887, 1.155, 8.413], [1.2, 8.951, 5.821], [4.926, 4.071, 5.659], [9.696, 1.158, 8.153], [5.078, 9.391, 5.172], [0.678, 3.55, 10.039], [6.488, 4.453, 11.473], [1.77, 10.483, 5.833], [5.759, 2.565, 7.622], [1.406, 7.72, 21.06], [4.067, 2.517, 24.283], [0.066, 9.52, 22.695], [2.791, 6.092, 19.479], [4.562, 2.45, 19.016], [0.945, 0.724, 18.298], [6.732, 7.767, 23.18], [4.098, 7.84, 20.883], [4.069, 6.015, 24.282], [2.923, 0.767, 24.705], [4.235, 5.628, 16.806], [5.366, 7.765, 24.652], [7.257, 9.37, 19.315], [0.068, 6.019, 22.694], [5.317, 9.519, 22.696], [6.553, 4.612, 21.051], [0.114, 4.266, 24.649], [7.842, 2.517, 22.891], [7.845, 6.017, 22.889], [6.14, 5.973, 17.031], [6.611, 7.517, 21.096], [0.245, 5.713, 18.651], [10.092, 2.398, 18.572], [0.466, 6.0, 20.62], [2.49, 7.778, 17.505], [6.16, 0.741, 21.084], [8.173, 4.267, 24.702], [7.812, 6.109, 20.103], [5.314, 2.518, 22.696], [2.925, 7.768, 24.704], [3.143, 10.097, 15.275], [7.715, 2.624, 19.795], [0.063, 2.516, 22.692], [9.318, 2.516, 24.279], [2.922, 4.268, 24.707], [-0.065, 6.353, 16.543], [5.364, 4.266, 24.652], [9.321, 9.516, 24.283], [4.088, 4.069, 20.928], [9.318, 6.016, 24.28], [0.116, 0.768, 24.652], [2.729, 3.247, 19.698], [1.482, 4.267, 23.179], [2.595, 9.518, 22.892], [9.503, 2.676, 20.57], [5.317, 6.016, 22.695], [5.955, 6.089, 19.025], [8.39, 2.49, 16.912], [6.241, 1.786, 16.143], [8.175, 0.769, 24.707], [4.069, 9.517, 24.281], [6.732, 0.767, 23.181], [6.726, 4.111, 16.338], [2.627, 8.248, 19.478], [5.609, 9.332, 20.557], [1.747, 1.541, 19.941], [2.592, 2.518, 22.894], [2.596, 6.016, 22.892], [4.724, 5.952, 20.683], [5.365, 0.769, 24.654], [1.481, 0.766, 23.177], [2.021, 5.819, 17.368], [4.142, 9.64, 19.247], [7.844, 9.517, 22.898], [1.483, 7.767, 23.178], [9.403, 0.686, 20.826], [8.174, 7.764, 24.706], [0.116, 7.768, 24.65], [6.731, 4.267, 23.178], [0.907, 10.497, 16.208], [9.175, 9.529, 19.874], [5.819, 2.667, 20.497], [9.163, 2.87, 14.011], [3.549, 7.547, 14.814], [9.217, 4.766, 20.66], [2.765, 0.791, 17.315], [9.133, 8.711, 15.897], [5.054, 5.022, 11.949], [2.222, 3.848, 17.913], [8.597, 6.147, 11.365], [9.784, 6.049, 17.682], [2.181, 5.337, 15.332], [0.196, 5.162, 13.57], [8.436, 6.136, 18.018], [0.696, 9.441, 19.102], [9.058, 1.755, 17.849], [1.281, 4.162, 20.994], [9.022, 0.106, 13.842], [1.324, 2.946, 14.545], [8.577, 10.335, 12.617], [4.858, 1.302, 11.496], [9.299, 7.488, 20.353], [7.051, 2.782, 16.499], [2.291, 0.072, 16.215], [3.904, 3.049, 16.13], [5.388, 10.093, 17.093], [9.186, 0.374, 17.963], [6.116, 7.708, 16.183], [1.24, 0.054, 13.422]]}, "run_times": ["melt and quench of 2 cells with the learned potential PET-MAD, 64 runs (171 atoms): 2,115 to 7,243 s each on 4 vCPUs (AMD EPYC, Intel Xeon).", "r²SCAN relaxation, 126 runs (171 atoms): 145 to 894 s each on 16 vCPUs (AMD EPYC, Intel Xeon).", "HSE06 single point, 4 runs (171 atoms): 556 to 896 s each on 16 vCPUs (AMD EPYC, Intel Xeon)."]}